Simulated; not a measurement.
{"formula": "Ba2Pd6SnP", "space_group": "R-3m", "property": "optical response and colour of a metal", "method": {"name": "r²SCAN", "program": "dft", "known_error": "In our tests on 21 metals, its reflectance near 633 nm missed the measured one by 4 percentage points in the median, but by 19 to 28 in copper, TiN and AuAl₂, and in an earlier test by 38 in VN."}, "notes": ["The spectrum is that of independent particles, without local fields or spin–orbit coupling. The free electrons' damping isn't calculated, but taken as 0.1 eV. The transitions between bands are smeared by 0.1 eV, and their lifetimes, which would smooth peaks and dips, are left out.", "A reflectance is a flat surface's at normal incidence, and the colour is that of its mirror reflection in daylight. They and ε are means over polarisations. The film is free-standing and has that mean ε, and the sunlight is AM1.5G. The sphere is far smaller than the wavelength, and a value for a range is a mean over photon energy.", "The lowest plasmon is taken as the first energy at which ε₁ rises through zero with an ε₂ under 2, or under 5 if that zero is sharp. The strongest peak of energy loss can lie far higher. Over 8 eV ε₁ often grazes zero, so the plasmon can be many eV wide, and another zero could have counted. Its energy hasn't been tested against measurement."], "values": {"unscreened_plasma_energy_of_free_electrons_eV": 2.86, "least_unscreened_plasma_energy_over_polarisations_eV": 2.2, "polarisation_of_plasmon_and_onset": "across c", "lowest_plasmon_eV": 10.41, "interband_onset_eV": null, "reflectance_percent": {"450 nm": 47, "550 nm": 48, "633 nm": 50, "650 nm": 50}, "permittivity_at_633_nm": {"ε1": 1.4, "ε2": 16}, "interband_ε2": {"0.5 eV": 34, "0.75 eV": 38, "1 eV": 22, "1.25 eV": 14, "1.5 eV": 15, "2 eV": 16, "3 eV": 9.4, "5 eV": 4.6}, "colour_CIELAB": {"L*": 75, "a*": 0, "b*": 1, "C*": 1}, "sunlight_absorbed_by_an_opaque_piece_percent": 49, "daylight_through_a_10_nm_film_percent": 30, "width_of_hyperbolic_range_eV": 0.0, "absorption_of_a_small_sphere_in_water_um2_per_um3": {"400 to 700 nm": 20, "700 to 1350 nm": 7.1}, "mean_interband_ε2_from_800_to_2500_nm": 24}, "structure": {"cell": {"a": 6.553, "c": 17.903}, "sites": [["Ba", "6c", 0, 0, 0.2819], ["Pd", "18h", 0.143, 0.857, 0.1164], ["Sn", "3a", 0, 0, 0], ["P", "3b", 0, 0, 0.5]], "relaxed_in": "r²SCAN", "starting_structure": "a calculated one from the Alexandria database"}, "ground_state": {"method": "r²SCAN", "program": "dft", "energy_above_hull_meV_per_atom": 9, "magnetic_order": "none"}, "notes_on_the_results": {"notes": ["The free electrons' plasma energy is 2.86 eV (3.1 across c and 2.2 along c). The plasmon is given for light polarised across c, where the crystal conducts best. That polarisation's ε₁ first rises through zero at 0.53 eV, but with an ε₂ of 43 that is too damped to count as a plasmon. The lowest zero that is sharp, or has little loss, is the plasmon at 10.41 eV.", "Up to 8 eV, the mean ε₂ of the transitions between bands has a local peak of 18 at 1.8 eV. For light polarised across c, the ε₂ of the transitions between bands is already over 1 at 0.3 eV, the lowest energy that is looked at, so no onset is given. A clear window, in which it stays under 1 just above the plasmon, is looked for only where the plasmon lies under 5 eV.", "At 633 nm, by axis, ε is −1.2 + 15i across c and 6.5 + 19i along c. Depending on the polarisation, it reflects 51% across c and 49% along c, a contrast of 2 points.", "The absorption of a small sphere of it in water has no strong, clear peak between 0.5 and 5 eV, but rises to 57 μm² per μm³ by 5 eV. The sphere's plasmon needs ε₁ near −3.5 and a small ε₂.", "From 1.80 eV to 2.43 eV, ε₁ is negative for one polarisation and positive for another, and that is the widest of several such stretches. But to count as hyperbolic it has to be larger in size than ε₂ in both, and no such range is 0.05 eV wide. Within that stretch it comes nearest at 2.00 eV, where ε is −1.2 + 14i across c and 6.1 + 19i along c."]}, "run_times": {"this_property": ["r²SCAN single point with independent-particle optics (10 atoms, 320 k-points, 178 bands, k·p interpolation between the k-points): 2.4 min on 4 vCPUs (AMD EPYC)."]}}